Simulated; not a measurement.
{"formula": "CrFe12Ge3", "space_group": "Pm-3m", "property": "orbital make-up of the electronic states", "method": {"name": "r²SCAN, with Löwdin's projections of the states", "program": "our DFT code", "known_error": "In our tests on 61 crystals, our DFT code and VASP agreed within 0.05 eV on a centre and 1 point on a share nine times in ten, but another choice of orbitals often changes a share by 10 to 60% of itself, and typically moves a centre by 0.1 eV, or by 0.3 for an early metal's d and 0.7 for a metal's p."}, "notes": ["Our DFT code projects the states on free atoms' orbitals, made orthogonal by Löwdin's method, and our own script averages over energy, so counts and shares are approximate.", "A shell's centre is the mean energy of the middle 80% of its filled states, over all its element's atoms, and its marks are the means around their 10% and 90% points. Its count includes its share of the bonds, so a formally empty shell has one too.", "Energies are from the Fermi level, and states are counted down to −12 eV, or −17 for Cr 3d, Ge 4s and Ge 4p. A shell may have gaps between its marks, so its centre is a mean and needn't be a level. Weight in a distant band can pull a mark far out, and the centre too.", "Densities of states are of both spins, and are converged to about 5%, except beside narrow peaks and in dips. Those at the Fermi level are averaged over about 0.1 eV, so beside a steep edge they take in its tail.", "The rest of the states lies in shells that aren't named, such as most elements' outer s, or in no orbital, as between the atoms. Most metals' empty p shells aren't projected on, so their neighbours' counts and shares take in part of that weight.", "The remaining notes are on the crystal's structure and ground state.", "r²SCAN puts the magnetic metals Cr, Fe and Co too low in energy beside many of their compounds, so one that has been made can seem unstable, most of all where that element is among its competing phases.", "r²SCAN can give a metal moments that are too large, or that the real one lacks, and can choose the wrong order."], "structure": {"cell": {"a": 5.755}, "sites": [["Cr", "1a", 0, 0, 0], ["Fe", "1b", 0.5, 0.5, 0.5], ["Fe", "3d", 0.5, 0, 0], ["Fe", "8g", 0.2478, 0.2478, 0.2478], ["Ge", "3c", 0, 0.5, 0.5]], "relaxed_in": "r²SCAN", "starting_structure": "a calculated one, made by putting other elements into a structure from the Materials Project or the Crystallography Open Database and relaxing it with the learned potential PET-OMat"}, "values": {"filled_shells": {"Cr 3d": {"electrons_per_atom": 5.0, "centre_eV": -3.25, "lower_mark_eV": -4.6, "upper_mark_eV": -1.2}, "Fe 3d": {"electrons_per_atom": 6.8, "centre_eV": -2.7, "lower_mark_eV": -4.8, "upper_mark_eV": -0.9}, "Ge 4s": {"electrons_per_atom": 1.4, "centre_eV": -10.17, "lower_mark_eV": -11.5, "upper_mark_eV": -5.0}, "Ge 4p": {"electrons_per_atom": 3.4, "centre_eV": -4.67, "lower_mark_eV": -6.9, "upper_mark_eV": -1.5}}, "states_at_the_fermi_level_per_eV_per_atom": 0.86, "mean_states_per_eV_per_atom_in_ranges_from_the_fermi_level": {"−1.5 to 0 eV": 0.83, "−0.3 to 0 eV": 0.84, "0 to 0.3 eV": 0.91, "0 to 1.5 eV": 0.69}, "shares_at_the_fermi_level_percent": {"Fe 3d": 77, "Cr 3d": 7, "Ge 4p": 6, "Ge 4s": 1, "the rest": 10}, "states_at_the_fermi_level_per_eV_per_atom_of_its_element": {"Cr 3d": 0.91, "Fe 3d": 0.88, "Ge 4s": 0.037, "Ge 4p": 0.29}}, "ground_state": {"method": "r²SCAN", "program": "our DFT code", "energy_above_hull_meV_per_atom": 91, "magnetic_order": "ferrimagnetic"}, "notes_on_the_results": {"notes": ["Within 1.5 eV of the Fermi level the density of states, per eV and atom and averaged over about 0.1 eV, is highest (1.67) at the lower end of that range. Within 1.5 eV of the Fermi level it is lowest (0.31) at −0.60 eV."]}, "run_times": {"this_property": ["Our DFT code, r²SCAN single point with density of states (16 atoms, 6×6×6 k-mesh, 12×12×12 k-mesh for the density of states, spin-polarised): 39 s on 16 vCPUs (AMD EPYC)."]}}